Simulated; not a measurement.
{"formula": "Tb3Au3Ga8", "space_group": "Immm", "property": "optical response and colour of a metal", "method": {"name": "r²SCAN", "program": "our DFT code", "known_error": "In our tests on 21 metals, its reflectance near 633 nm missed the measured one by 4 percentage points in the median, but by 19 to 28 in copper, TiN and AuAl₂, and in an earlier test by 38 in VN."}, "notes": ["The spectrum is that of independent particles, without local fields or spin–orbit coupling. The free electrons' damping isn't calculated, but taken as 0.1 eV. The transitions between bands are smeared by 0.1 eV, and their lifetimes, which would smooth peaks and dips, are left out.", "A reflectance is a flat surface's at normal incidence, and the colour is that of its mirror reflection in daylight. They and ε are means over polarisations. The film is free-standing and has that mean ε, and the sunlight is AM1.5G. The sphere is far smaller than the wavelength, and a value for a range is a mean over photon energy.", "r²SCAN puts the filled d bands of Au too high, so any transitions from them begin too low, in a true metal by some tenths of an eV. The 4f electrons of Tb are held in the core, so every transition from or to them is missing.", "The lowest plasmon is taken as the first energy at which ε₁ rises through zero with an ε₂ under 2, or under 5 if that zero is sharp. The strongest peak of energy loss can lie far higher. Over 8 eV ε₁ often grazes zero, so the plasmon can be many eV wide, and another zero could have counted. Its energy hasn't been tested against measurement.", "The remaining notes are on the crystal's structure and ground state.", "Tb is calculated as trivalent, with its 4f electrons held in the core, so their moment and levels are left out. Its PAW file is pslibrary's, regenerated with an added f projector that was set by agreement with VASP.", "The ground state's values with spin–orbit coupling are our DFT code's without it, plus the changes that VASP finds in r²SCAN, since our DFT code can't add it with our PAW files that hold 4f electrons in the core."], "structure": {"cell": {"a": 4.299, "b": 9.574, "c": 12.704}, "sites": [["Tb", "2a", 0, 0, 0], ["Tb", "4i", 0, 0, 0.3076], ["Au", "2d", 0.5, 0, 0.5], ["Au", "4h", 0, 0.2093, 0.5], ["Ga", "8l", 0, 0.2797, 0.1409], ["Ga", "8l", 0, 0.3711, 0.3372]], "relaxed_in": "r²SCAN", "starting_structure": "a calculated one from the Materials Project"}, "values": {"unscreened_plasma_energy_of_free_electrons_eV": 2.92, "least_unscreened_plasma_energy_over_polarisations_eV": 2.6, "polarisation_of_plasmon_and_onset": "along a", "lowest_plasmon_eV": 14.12, "interband_onset_eV": null, "reflectance_percent": {"450 nm": 61, "550 nm": 63, "633 nm": 62, "650 nm": 62}, "permittivity_at_633_nm": {"ε1": 2.5, "ε2": 34}, "interband_ε2": {"0.5 eV": 49, "0.75 eV": 46, "1 eV": 42, "1.25 eV": 41, "1.5 eV": 36, "2 eV": 34, "3 eV": 21, "5 eV": 6.8}, "colour_CIELAB": {"L*": 83, "a*": -1, "b*": 1, "C*": 1}, "sunlight_absorbed_by_an_opaque_piece_percent": 38, "daylight_through_a_10_nm_film_percent": 13, "width_of_hyperbolic_range_eV": 0.0, "absorption_of_a_small_sphere_in_water_um2_per_um3": {"400 to 700 nm": 10, "700 to 1350 nm": 3.3}, "mean_interband_ε2_from_800_to_2500_nm": 43}, "ground_state": {"method": "r²SCAN", "program": "our DFT code", "energy_above_hull_meV_per_atom": 39, "magnetic_order_without_4f_moments": "none"}, "notes_on_the_results": {"notes": ["The free electrons' plasma energy is 2.92 eV (3.2 along a, 2.6 along b and 2.9 along c). The plasmon is given for light polarised along a, where the crystal conducts best. That polarisation's ε₁ first rises through zero at 0.52 eV, but with an ε₂ of 64 that is too damped to count as a plasmon. The lowest zero that is sharp, or has little loss, is the plasmon at 14.12 eV.", "For light polarised along a, the ε₂ of the transitions between bands is already over 1 at 0.3 eV, the lowest energy that is looked at, so no onset is given. A clear window, in which it stays under 1 just above the plasmon, is looked for only where the plasmon lies under 5 eV.", "At 633 nm, by axis, ε is 1.4 + 35i along a, −7.8 + 32i along b and 14 + 35i along c. Depending on the polarisation, it reflects 62% along a, 65% along b and 58% along c, a contrast of 7 points.", "The absorption of a small sphere of it in water has no strong, clear peak between 0.5 and 5 eV, but rises to 78 μm² per μm³ by 5 eV. The sphere's plasmon needs ε₁ near −3.5 and a small ε₂.", "From 1.70 eV to 2.36 eV, ε₁ is negative for one polarisation and positive for another, and that is the widest of several such stretches. But to count as hyperbolic it has to be larger in size than ε₂ in both, and no such range is 0.05 eV wide. Within that stretch it comes nearest at 1.92 eV, where ε is 1.9 + 36i along a, −8.4 + 34i along b and 15 + 34i along c."]}, "run_times": {"this_property": ["Our DFT code, r²SCAN single point with independent-particle optics (14 atoms, 288 k-points, 91 empty bands, k·p interpolation between the k-points): 21 min on 16 vCPUs (AMD EPYC)."]}}